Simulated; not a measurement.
{"formula": "Ni(BF4)F", "space_group": "C2/c", "property": "magnetic ground state among collinear orders", "method": {"name": "r²SCAN+U (U = 2.4 eV on Ni)", "program": "dft", "known_error": "On oxides and halides with a U in our tests, it told rightly whether a magnet has a net moment or is an antiferromagnet in 158 of 184, missed measured ordered moments by 0.3 μB on average, and gave an order to 10 of 11 that really have none. Its competing phases and elements may have used one too. Put on one zero, their energies agreed within 0.13 meV per atom in nine of ten, but about one magnetic run in fifty ended in another state."}, "notes": ["The moments are spins alone, and a site's is that within a sphere whose radius is about 0.4 of its atom's shortest bond.", "In our tests on five chlorides and bromides, the gap in r²SCAN with a U was up to 1.5 eV too narrow. We have tested no fluoride, whose gap may be several eV too narrow."], "caution": "Some of these results are doubtful; see the notes after them.", "values": {"magnetic_order": "antiferromagnetic", "kind_of_order_is_decided_in_this_method": true, "net_moment_μB_per_formula_unit": 0.0, "site_moments_μB": {"Ni": [1.74, -1.74]}, "list_of_orders": [{"order": "the ground state's order (spins opposed in all of the Ni–Ni pairs at 3.60 Å, half at 5.09 Å and all at 6.39 Å)", "energy_meV_per_magnetic_atom": -11.1}, {"order": "spins opposed in all of the Ni–Ni pairs at 3.60 Å, half at 5.09 Å and none at 6.39 Å", "energy_meV_per_magnetic_atom": -10.2}, {"order": "spins opposed in half of the Ni–Ni pairs at 3.60 Å, 3/4 at 5.09 Å and half at 6.39 Å", "energy_meV_per_magnetic_atom": -5.5}, {"order": "spins opposed in half of the Ni–Ni pairs at 3.60 Å, 1/4 at 5.09 Å and half at 6.39 Å", "energy_meV_per_magnetic_atom": -5.5}, {"order": "parallel spins", "energy_meV_per_magnetic_atom": 0}]}, "structure": {"cell": {"a": 7.348, "b": 7.046, "c": 7.194, "beta": 119.56}, "sites": [["Ni", "4a", 0, 0, 0], ["B", "4e", 0, 0.3945, 0.25], ["F", "4e", 0, 0.9109, 0.25], ["F", "8f", 0.0101, 0.2806, 0.4151], ["F", "8f", 0.177, 0.4895, 0.8315]], "relaxed_in": "r²SCAN+U (U = 2.4 eV on Ni)", "starting_structure": "a calculated one from the Alexandria database"}, "ground_state": {"method": "r²SCAN+U", "program": "dft", "energy_above_hull_meV_per_atom": 0}, "notes_on_the_results": {"notes": ["By their coarse meshes of k-points, the list's energies can be several meV off.", "Spins are opposed in all of the Ni–Ni pairs at 3.60 Å and in half at 5.09 Å. The spins form alternating (001) layers, 3.1 Å apart. The pairs that F bridges at over 140° are Ni–F–Ni at 3.60 Å (142°), all opposed.", "This is the lowest state found from ten collinear starts. The list's distances and energies, per Ni, are from rougher runs with fewer k-points, on the structure relaxed from parallel spins. With the full k-points, and relaxed only where that promised a gain, this state lies 11.1 meV per Ni below parallel spins. Relaxing this order promised next to no gain, so its structure is the one to which the parallel start relaxed. The list leaves out further states, from −5.5 up."]}}